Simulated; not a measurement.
{"formula": "Sb2Se3", "space_group": "Pnma", "property": "an insulator's optical gap, which is its quasiparticle gap less the exciton's binding", "method": {"name": "G₀W₀ with the Wannier–Mott model, starting from the crystal as relaxed in r²SCAN+rVV10", "program": "dft", "as_run": ["Optical gap by G₀W₀, with the Wannier–Mott model in place of the Bethe–Salpeter equation, in the DFT code, from r²SCAN's states on its structure from r²SCAN+rVV10. Spin–orbit coupling, phonons and the ions' screening are left out."], "by_quantity": ["optical gap: G₀W₀ and the Wannier–Mott model, for the lowest exciton, which may be dark or indirect; with the binding by the Wannier–Mott model"], "in_general": "The lowest singlet exciton's binding energy is taken off G₀W₀'s gap from r²SCAN, which copper can make 1 eV too low. Spin–orbit coupling, phonons and the ions' screening are left out. The result missed 45 measured optical gaps above 3 eV by 0.4 eV on average, against HSE06's 0.8. It was 0.3 eV too high in d⁰ and f⁰ oxides under 5 eV, probably partly because our basis is incomplete, and averaged 0.3 too low above 5 eV. The DFT code calculates the quasiparticle levels and solves the equation. Our own scripts extrapolate both in k-points and basis, subtract the binding from the gap, and use the Wannier–Mott formula for an exciton that is too wide.", "caveats": ["No parameter was fitted to measurement, but r²SCAN is G₀W₀'s usual start here because it came nearest to measured gaps in tests, which may have included this crystal."]}, "notes": ["Optical gap by G₀W₀, with the Wannier–Mott model in place of the Bethe–Salpeter equation, in the DFT code, from r²SCAN's states on its structure from r²SCAN+rVV10. Spin–orbit coupling, phonons and the ions' screening are left out."], "values": {"optical_gap_by_G₀W₀_and_the_Wannier–Mott_model_in_eV": "1.45 (with the binding by the Wannier–Mott model)", "energy_of_the_lowest_direct_exciton_by_G₀W₀_and_the_Wannier–Mott_model_in_eV": 1.48, "excess_of_the_least_direct_gap_over_the_band_gap_by_G₀W₀_before_the_exciton_in_eV": 0.03, "binding_energy_of_the_exciton_that_the_optical_gap_counts_in_eV": "0.01 (by the Wannier–Mott model)", "band_gap_by_G₀W₀_before_the_exciton_in_eV": 1.46, "is_found_to_have_a_dark_or_weak_lowest_exciton_with_no_bright_line_within_0.4_eV_(counted_as_no_if_its_brightness_isn't_calculated)": false}, "structure": {"cell": {"a": 12.01, "b": 3.989, "c": 11.599}, "sites": [["Sb", "4c", 0.0302, 0.25, 0.1708], ["Sb", "4c", 0.3551, 0.25, 0.9615], ["Se", "4c", 0.053, 0.25, 0.6287], ["Se", "4c", 0.2105, 0.25, 0.306], ["Se", "4c", 0.372, 0.25, 0.5541]], "relaxed_in": "r²SCAN+rVV10", "starting_structure": "a measured one from the Crystallography Open Database"}, "notes_on_the_results": {"notes": ["Band gap by G₀W₀: 1.46 eV, indirect, from a point near k = (0, 0, 0.18) to a point near k = (0, 0, 0.33). At their nearest, the two edges' k-points lie 0.08 Å⁻¹ apart. The least direct gap is 1.49 eV, at a point near k = (0, 0, 0.22). Other k-points, in another valley or along a flat band, lie so near an edge in energy that whether the gap is direct is too close to tell. Taken at face value, the valence band is 0.03 eV lower at the zone-boundary point k = (0.5, 0, 0) than at a point near k = (0, 0, 0.18). Here k is in the reciprocal axes of the conventional cell.", "The bands' curvature at r²SCAN's least direct gap suggests an exciton with a radius of 33 Å, too wide for the equation's k-meshes, so the equation wasn't tried. The Wannier–Mott model stands in, with r²SCAN's masses and an electronic permittivity of 15.02 by perturbation theory. It gives a binding energy of 0.01 eV. The exciton's brightness isn't calculated.", "Optical gap: 1.45 eV, with a numerical error of about 0.06 eV. The binding energy is taken off the band gap, which lies a little under the least direct one.", "Spin–orbit coupling narrows r²SCAN's gap by 0.09 eV, which isn't included."], "on_the_method": {"caveats": ["The bands' curvature at r²SCAN's least direct gap suggests an exciton with a radius of 33 Å, too wide for the equation's k-meshes, so the equation wasn't tried. The Wannier–Mott model stands in, with r²SCAN's masses and an electronic permittivity of 15.02 by perturbation theory. It gives a binding energy of 0.01 eV."], "uncertainty_of_the_calculation": {"optical gap": "0.06 eV"}}}, "run_times": {"this_calculation": ["G₀W₀@r²SCAN quasiparticle energies with their ground state, 2 runs (20 atoms, 1,418 bands, 100 eV screening cutoff): 10 min (2 k-points) and 13 min (4 k-points) on 4 vCPUs (Intel Xeon).", "G₀W₀@r²SCAN quasiparticle energies with their ground state, 3 runs (20 atoms): from 2.6 min (2 k-points, 1,538 bands, 105 eV screening cutoff) to 55 min (12 k-points, 1,418 bands, 100 eV screening cutoff) on 16 vCPUs, summing to 75 min.", "G₀W₀@r²SCAN quasiparticle energies with their ground state (20 atoms, 2 k-points, 5,470 bands, 260 eV screening cutoff): 38 min on 60 vCPUs (Intel Xeon).", "r²SCAN+rVV10 single point with band energies (20 atoms, 20 k-points, bands at 4 k-points): 34 s on 4 vCPUs (AMD EPYC).", "r²SCAN single point (20 atoms, 20 k-points): 46 s on 4 vCPUs (Intel Xeon).", "r²SCAN single point (20 atoms, 84 k-points): 15 s on 16 vCPUs (Intel Xeon).", "r²SCAN single point with band energies, 5 runs (20 atoms): from 21 s (20 k-points, bands at 35 k-points) to 61 s (20 k-points, bands at 59 k-points) on 16 vCPUs (Intel Xeon), summing to 3.2 min.", "r²SCAN single point with band energies (20 atoms, 20 k-points, bands at 5 k-points): 23 s on 4 vCPUs (AMD EPYC).", "r²SCAN DFPT permittivity and Born charges with their ground state (20 atoms, 90 k-points, 1,408-point k-mesh for the field's response in a reduced basis): 11 min on 32 vCPUs (AMD EPYC).", "r²SCAN+SOC single point with band energies (20 atoms, 20 k-points, with a search for the band edges over many further k-points): 32 min on 16 vCPUs (AMD EPYC).", "Together these used 76 vCPU-hours."]}}